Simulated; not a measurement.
{"formula": "BiInTeS2", "space_group": "P2_1/m", "property": "point defect", "of": {"defect": "interstitial H"}, "method": {"name": "HSE06 supercell at one k-point, with the atoms held where r²SCAN+rVV10 left them after a search in PBEsol, and corrected for its size", "program": "VASP 6.6.1, with our DFT code for the band gap and the permittivities, and pydefect 0.10.1 for the correction", "known_error": "Hydrogen's levels were 0.09 eV from measured ones on average in eight semiconductors."}, "notes": ["Charges from +1 to −1 were calculated, in a supercell of 50 atoms whose images lie 11.0 Å apart. There, at one mean-value k-point, away from Γ, VASP relaxed twelve defect structures with PBEsol, and then, with r²SCAN+rVV10, the best at each charge that the defect held. A relaxation stops, often at its first step in the second functional, once it is predicted to gain under 4 meV more in the first or 8 meV in the second, and that gain is counted. One that runs out of steps may have up to 50 meV left. The size correction (after Kumagai and Oba) uses a static permittivity of 20 to 109 by axis.", "Only its likeliest places were calculated, so a lower one may have been missed. Only the nearest neighbours are listed, so longer bonds may be left out.", "The remaining notes are on the crystal's structure and ground state.", "With spin–orbit coupling a gap in r²SCAN+rVV10 is usually too narrow, so it needn't be nearer the real one than the gap without."], "caution": "Some of these results are doubtful; see the notes after them.", "structure": {"cell": {"a": 6.748, "b": 5.321, "c": 7.947, "beta": 96.66}, "sites": [["Bi", "2e", 0.2416, 0.25, 0.4084], ["In", "2e", 0.1172, 0.25, 0.8619], ["Te", "2e", 0.4946, 0.25, 0.7628], ["S", "2e", 0.9015, 0.25, 0.5711], ["S", "2e", 0.9453, 0.25, 0.1215]], "relaxed_in": "r²SCAN+rVV10", "starting_structure": "a calculated one from the Alexandria database"}, "values": {"host_band_gap_eV": 1.61, "stable_charges": [1, -1], "transition_levels": [{"charges": "+1/-1", "above_valence_band_eV": 1.5, "below_conduction_band_eV": 0.11}]}, "ground_state": {"method": "r²SCAN+rVV10", "program": "our DFT code", "energy_above_hull_meV_per_atom": 110, "magnetic_order": "none"}, "notes_on_the_results": {"notes": ["VASP then ran HSE06 on two of the defect's structures and on the perfect cell, with the atoms held. Those are the states that were stable in r²SCAN or might become so, and the hybrid hasn't tested any other charge. The valence-band top is the perfect cell's highest level, moved by r²SCAN's step from its k-point to the true top, and the gap of 1.6 eV is HSE06's by our DFT code. These values leave out spin–orbit coupling, which narrows the ground state's gap by 0.12 eV.", "As the Fermi level rises through the gap, the defect's charge goes from +1 to −1. (+1/−1) lies 1.50 eV above the valence-band top and 0.11 eV below the conduction-band bottom. It takes more than one electron at once (negative U), and there the charge 0 lies 0.10 eV higher by a hydrogen-like estimate.", "Counting from the valence-band top, the study from r²SCAN+rVV10's energies, in the same gap, has (+1/−1) at 1.39 eV.", "At a charge of +1, it has 1 S at 1.37 Å. At a charge of −1, it has 1 In at 1.89 Å and 1 Bi at 2.17 Å.", "The level (+1/−1) lies so near the conduction-band bottom that the charge −1 may not be stable.", "The remaining notes are on the crystal's structure and ground state.", "Spin–orbit coupling narrows the gap in r²SCAN+rVV10 little, if at all. In our tests on such compounds of Pb, Bi or Po, that gap was typically 20 to 30% narrower than HSE06's, which may itself be too wide."]}, "run_times": {"this_property": ["Our DFT code, r²SCAN single point, 2 runs (10 atoms): 6 s (36 k-points) and 17 s (150 k-points) on 4 vCPUs (AMD EPYC).", "Our DFT code, r²SCAN single point with band energies (10 atoms, 36 k-points, bands at 97 k-points): 9 s on 16 vCPUs (AMD EPYC).", "Our DFT code, r²SCAN single point with band energies, 4 runs (10 atoms): from 9 s (36 k-points, bands at 10 k-points) to 22 s (36 k-points, bands at 67 k-points) on 4 vCPUs, summing to 55 s.", "Our DFT code, HSE06 single point with band energies (10 atoms, 75 k-points, bands at 9 k-points): 6.4 min on 16 vCPUs (AMD EPYC).", "Our DFT code, r²SCAN DFPT Γ-point phonons, permittivity and Born charges with their ground state (10 atoms, 60 k-points, 280-point k-mesh for the density and further k-points of its own for the field's response): 98 s on 16 vCPUs (AMD EPYC).", "Our DFT code, r²SCAN DFPT Γ-point phonons with their ground state (10 atoms, 210 k-points): 56 s on 16 vCPUs (AMD EPYC).", "pydefect, finite-size charge corrections, 14 runs: 2 to 3 s each on 4 vCPUs (AMD EPYC), summing to 35 s.", "Its runs, timed or not, include those on the perfect crystal, and the semilocal search for the defect's structures."]}}